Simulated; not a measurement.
{"formula": "In4AsP3", "space_group": "P-43m", "property": "relaxed structure and formation energy", "method": {"name": "r²SCAN+rVV10", "program": "dft", "known_error": "On compounds with a large volume per atom in our tests, it missed measured formation enthalpies by 0.06 eV per atom and volumes by 1.7% on average. Its competing phases and elements may have used one too. Put on one zero, their energies agreed within 0.13 meV per atom in nine of ten, but about one magnetic run in fifty ended in another state."}, "notes": ["A learned potential took the relaxation's first steps, and DFT finished it. No distortion of lower symmetry was looked for, except any that an order of spins or orbitals brings, so the crystal may be unstable against one.", "The hull is built from a list of measured and predicted phases of these elements, in the same method. Most of those were relaxed by a learned potential and then loosely by DFT, which in a few left the potential's cell as it was.", "The formation energy is relative to fcc In, grey As and black P (measured enthalpies usually start from red P or else from white P, which lies higher)."], "caution": "Some of these results are doubtful; see the notes after them.", "structure": {"cell": {"a": 5.934}, "sites": [["In", "4e", 0.2539, 0.2539, 0.2539], ["As", "1a", 0, 0, 0], ["P", "3c", 0, 0.5, 0.5]], "relaxed_in": "r²SCAN+rVV10", "before_relaxation": {"source": "an ordered model of a disordered alloy, made by putting other elements into a structure from the Materials Project or the Crystallography Open Database and relaxing it with the learned potential PET-OMat", "space_group": "P-43m", "cell": {"a": 6.016}, "sites": [["In", "4e", 0.2544, 0.2544, 0.2544], ["As", "1a", 0, 0, 0], ["P", "3c", 0, 0.5, 0.5]]}}, "values": {"formation_energy_eV_per_atom": -0.351, "energy_above_hull_meV_per_atom": 4, "cohesive_energy_eV_per_atom": 3.39, "band_gap_eV": 0.81, "gap_is_direct": true, "least_direct_gap_eV": 0.81, "density_g_per_cm3": 4.98, "volume_Å3_per_atom": 26.12, "magnetic_order": "none", "dimensions_of_bonding": 3, "is_polar": false, "nearest_neighbours_Å": {"In–P": 2.56, "In–As": 2.61}, "neighbours": {"In": "3 P at 2.56 Å and 1 As at 2.61 Å [InP₃As tetrahedron]", "As": "4 In at 2.61 Å", "P": "4 In at 2.56 Å"}, "lowest_mixture_of_other_formulas": [{"formula": "InP", "space_group": "F-43m", "share_of_atoms": 0.75, "formation_energy_eV_per_atom": -0.353, "structure_is_from": "the Materials Project"}, {"formula": "InAs", "space_group": "F-43m", "share_of_atoms": 0.25, "formation_energy_eV_per_atom": -0.36, "structure_is_from": "the Materials Project"}], "energy_above_that_mixture_meV_per_atom": 4}, "notes_on_the_results": {"notes": ["Through its 1 As and 3 P, In shares corners with 12 In (In–P/As–In 108 to 110°).", "Another structure of this formula, one from the Materials Project in space group Amm2, lies 1 meV per atom above the crystal, which counts as a tie, and has nearly the same volume.", "No moments survive from a start with parallel spins.", "The band gap is direct, at Γ.", "At its size, the gap in r²SCAN+rVV10 is typically 20 to 40% too narrow, by our tests, and can be under half the real one."]}, "run_times": {"relaxation_and_ground_state": ["The learned potential PET-MAD, first guess at the structure, which DFT may not use (8 atoms): 13 s on 4 vCPUs (AMD EPYC).", "r²SCAN+rVV10 single point, 2 runs (8 atoms): 9 s (256 k-points) and 11 s (54 k-points, spin-polarised) on 4 vCPUs (AMD EPYC).", "r²SCAN+rVV10 relaxation (8 atoms, 5×5×5 k-mesh, 5 steps): 11 s on 4 vCPUs (AMD EPYC).", "r²SCAN+rVV10 single point with band energies, 2 runs (8 atoms, 108 k-points): 7 s (bands at 3 k-points) and 12 s (bands at 51 k-points) on 4 vCPUs (AMD EPYC).", "Together these used 4.2 vCPU-minutes."]}}